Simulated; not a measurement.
{"formula": "C16H23N3O6", "space_group": "P1", "property": "refractive index and optical absorption", "method": {"name": "r²SCAN+rVV10 by independent particles, moved to HSE06's gap, without excitons, local fields, phonons or spin–orbit coupling", "program": "dft", "known_error": "In our tests on three crystals of molecules or rare-gas atoms the refractive index was 6 to 9% too high, partly because their relaxed cells are denser than the measured ones."}, "notes": ["Local fields, which are strong in a molecule or a molecular ion, would lower the index most along its bonds, and can halve the birefringence, though they hardly changed a carbonate's.", "The onsets rest on HSE06's gap, which is too narrow in such crystals, and leave out excitons, which lower a real edge and so take back much of that error, or reverse it. In our two tests, that gap lay 0.3 and 0.4 eV above the measured edge of absorption.", "Coordinates of k are in the reciprocal axes of the conventional cell.", "The remaining notes are on the crystal's structure and ground state.", "In a crystal of molecules, the gap in r²SCAN+rVV10 was typically 35 to 45% narrower than by G₀W₀ in our tests."], "values": {"refractive_index_at_long_wavelengths": 1.74, "electronic_permittivity": 3.02, "refractive_index_at_589_nm": 1.8, "refractive_index_at_589_nm_by_polarisation": {"at 51° from a": 1.56, "at 45° from b": 1.76, "at 35° from c": 2.04}, "birefringence_at_long_wavelengths": 0.371, "birefringence_at_589_nm": 0.478, "abbe_number": 14, "onset_of_direct_absorption_at_1_per_μm_eV": 3.61, "onset_above_band_gap_eV": 0.0, "onset_of_direct_absorption_at_10_per_μm_eV": 3.62, "direct_absorption_at_589_nm_per_μm": 0, "efficiency_of_an_ideal_solar_cell_0.5_μm_thick_by_direct_absorption_percent": 0.9}, "structure": {"cell": {"a": 5.256, "b": 5.589, "c": 14.415, "alpha": 80.32, "beta": 84.22, "gamma": 74.77}, "sites": [["C", "1a", 0, 0, 0], ["C", "1a", 0.0133, 0.089, 0.3226], ["C", "1a", 0.1217, 0.5935, 0.8989], ["C", "1a", 0.1331, 0.7799, 0.4635], ["C", "1a", 0.1833, 0.2249, 0.2527], ["C", "1a", 0.2211, 0.7993, 0.0199], ["C", "1a", 0.281, 0.5962, 0.9704], ["C", "1a", 0.2773, 0.2352, 0.5849], ["C", "1a", 0.3116, 0.4884, 0.6002], ["C", "1a", 0.5497, 0.4418, 0.6595], ["C", "1a", 0.5909, 0.6177, 0.1133], ["C", "1a", 0.7148, 0.7933, 0.8105], ["C", "1a", 0.8013, 0.2738, 0.3724], ["C", "1a", 0.8419, 0.994, 0.9304], ["C", "1a", 0.8955, 0.7925, 0.8789], ["C", "1a", 0.899, 0.9229, 0.2739], ["H", "1a", 0.0578, 0.7781, 0.2468], ["H", "1a", 0.0214, 0.1464, 0.6832], ["H", "1a", 0.0618, 0.3538, 0.1992], ["H", "1a", 0.051, 0.4171, 0.8068], ["H", "1a", 0.1197, 0.2661, 0.537], ["H", "1a", 0.1339, 0.5829, 0.6392], ["H", "1a", 0.2774, 0.3317, 0.2892], ["H", "1a", 0.3346, 0.0914, 0.2171], ["H", "1a", 0.4506, 0.4399, 0.9848], ["H", "1a", 0.4134, 0.8024, 0.6925], ["H", "1a", 0.4613, 0.1266, 0.5545], ["H", "1a", 0.5235, 0.6894, 0.4928], ["H", "1a", 0.532, 0.4425, 0.1373], ["H", "1a", 0.542, 0.9522, 0.8019], ["H", "1a", 0.6749, 0.6699, 0.1706], ["H", "1a", 0.6758, 0.1785, 0.4214], ["H", "1a", 0.6704, 0.1469, 0.9129], ["H", "1a", 0.6779, 0.4051, 0.32], ["H", "1a", 0.7374, 0.595, 0.0539], ["H", "1a", 0.7621, 0.8373, 0.3213], ["H", "1a", 0.7933, 0.0372, 0.2137], ["H", "1a", 0.8895, 0.3827, 0.4101], ["H", "1a", 0.9631, 0.1577, 0.0384], ["O", "1a", 0.1899, 0.3978, 0.8511], ["O", "1a", 0.2072, 0.9335, 0.3893], ["O", "1a", 0.2161, 0.0986, 0.6729], ["O", "1a", 0.3677, 0.8188, 0.089], ["O", "1a", 0.7124, 0.2365, 0.6675], ["O", "1a", 0.9084, 0.7567, 0.4845], ["N", "1a", 0.3461, 0.6506, 0.5125], ["N", "1a", 0.5589, 0.6349, 0.7017], ["N", "1a", 0.7521, 0.6111, 0.7619]], "relaxed_in": "r²SCAN+rVV10", "starting_structure": "a measured one from the Crystallography Open Database"}, "ground_state": {"method": "r²SCAN+rVV10", "program": "dft", "energy_above_hull_meV_per_atom": 189, "magnetic_order": "none"}, "notes_on_the_results": {"notes": ["Every transition is moved up by 0.76 eV, which makes the least direct gap 3.61 eV, as in HSE06. That is also its band gap.", "The transition across r²SCAN+rVV10's least direct gap, at the zone-boundary point k = (0.5, 0, 0), is allowed: its Kane energy 2|p|²/m is 1.28 eV, as a mean over polarisations.", "Some polarisation reaches 1 per μm at 3.61 eV, and at 4.87 eV all of them do, a spread of 1.26 eV. The first polarisation lies at 42° from c and the last at 50° from c, 85° apart. In between, the strongest absorption falls back to 0.00 per μm, at 4.26 eV.", "Up to 11 eV, the mean ε₂, smoothed by 0.1 eV, has 8 peaks, of which the lowest in energy and the most prominent are 4.1 at 3.9 eV, 1.7 at 4.9 eV, 1.1 at 5.6 eV and 1.4 at 7.1 eV.", "The remaining notes are on the crystal's structure and ground state.", "Its volume ends 5% smaller than in the measured structure from which it began. The calculation leaves out thermal and zero-point expansion."]}, "run_times": {"this_property": ["HSE06 single point with band energies (48 atoms, 32 k-points, bands at 4 k-points): 33 s on 32 vCPUs (AMD EPYC).", "r²SCAN+rVV10 single point with independent-particle optics (48 atoms, 50 k-points, 175 bands, k·p interpolation between the k-points): 44 s on 16 vCPUs (AMD EPYC).", "r²SCAN+rVV10 single point with independent-particle optics (48 atoms, 50 k-points, 1 k-point for the optics, 65 empty bands): 35 s on 16 vCPUs (AMD EPYC).", "Together these used 39 vCPU-minutes."]}}